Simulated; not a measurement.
{"formula": "C22H28I4N4O2PtS2", "space_group": "P-1", "property": "spin–orbit splittings at the band edges", "method": {"name": "r²SCAN with spin–orbit coupling", "program": "dft", "known_error": "In our tests on 11 semiconductors with no atom heavier than tellurium, r²SCAN's split-off energies were typically 5% under the measured ones (in Carrier and Wei, arXiv:cond-mat/0403409), while its gaps are usually too narrow, and its spin splittings have had only one test against measurement (Sakano et al., arXiv:1205.3005)."}, "notes": ["The bands, and so the gap, were made self-consistent with spin–orbit coupling, with no atom moved.", "The crystal has an inversion, which with time reversal keeps every level twofold, so no band's spins are split.", "Coordinates of k are in the reciprocal axes of the conventional cell.", "The remaining notes are on the crystal's structure and ground state.", "With spin–orbit coupling a gap in r²SCAN+rVV10 is usually too narrow, so it needn't be nearer the real one than the gap without."], "caution": "Some of these results are doubtful; see the notes after them.", "structure": {"cell": {"a": 8.438, "b": 9.267, "c": 9.941, "alpha": 76.25, "beta": 78.73, "gamma": 85.98}, "sites": [["N", "2i", 0.0126, 0.6704, 0.7187], ["N", "2i", 0.1026, 0.0944, 0.2844], ["H", "2i", 0.0333, 0.3186, 0.3711], ["H", "2i", 0.0448, 0.4924, 0.8848], ["H", "2i", 0.0577, 0.7122, 0.371], ["H", "2i", 0.1235, 0.6793, 0.2005], ["H", "2i", 0.1204, 0.0107, 0.2329], ["H", "2i", 0.1443, 0.5386, 0.3497], ["H", "2i", 0.1636, 0.468, 0.5801], ["H", "2i", 0.1782, 0.3278, 0.7308], ["H", "2i", 0.2245, 0.5674, 0.7763], ["H", "2i", 0.2687, 1.0031, 0.6431], ["H", "2i", 0.3124, 0.8726, 0.2495], ["H", "2i", 0.4431, 0.7884, 0.7277], ["H", "2i", 0.446, 0.382, 0.4285], ["H", "2i", 0.486, 0.6623, 0.3326], ["Pt", "1a", 0, 0, 0], ["C", "2i", 0.0145, 0.2142, 0.2233], ["C", "2i", 0.0647, 0.6296, 0.3082], ["C", "2i", 0.1019, 0.5371, 0.7752], ["C", "2i", 0.1035, 0.4225, 0.6886], ["C", "2i", 0.1724, 0.0839, 0.4019], ["C", "2i", 0.2742, 0.9504, 0.4433], ["C", "2i", 0.3145, 0.926, 0.5772], ["C", "2i", 0.3362, 0.8541, 0.3558], ["C", "2i", 0.4132, 0.8064, 0.6236], ["C", "2i", 0.436, 0.7346, 0.4025], ["C", "2i", 0.4744, 0.7104, 0.536], ["O", "2i", 0.1492, 0.1812, 0.4692], ["S", "2i", 0.0636, 0.7835, 0.9229], ["I", "2i", 0.3079, 0.0539, 0.9368], ["I", "2i", 0.4318, 0.3696, 0.9885]], "relaxed_in": "r²SCAN+rVV10", "starting_structure": "a measured one from the Crystallography Open Database"}, "values": {"r²SCAN_gap_without_the_coupling_eV": 1.75, "r²SCAN_gap_with_the_coupling_eV": 1.59, "valence_top_at": "zone-boundary point k = (0.5, 0.5, 0)", "conduction_bottom_at": "zone-boundary point k = (0, 0.5, 0)", "valence_spin_splitting_meV": 0, "valence_spin_splitting_coefficient_α_eV_Å": 0, "conduction_spin_splitting_meV": 0, "conduction_spin_splitting_coefficient_α_eV_Å": 0}, "ground_state": {"method": "r²SCAN+rVV10", "program": "dft", "energy_above_hull_meV_per_atom": 187, "magnetic_order": "none"}, "notes_on_the_results": {"notes": ["Without the coupling, the valence edge at the zone-boundary point k = (0.5, 0.5, 0.5) has three levels within 326 meV. With it, the second pair of levels there lies 375 meV lower than the first, and the third 506 meV lower. The closest fit to one threefold level has a split-off energy of 355 meV, with the reverse of the coupling's sign in p orbitals. That doesn't count as a value, since levels so far apart may be unrelated, and fit by chance.", "Without the coupling, the conduction edge isn't a threefold level that lies clear of the other bands, so it gets no split-off energy.", "The remaining notes are on the crystal's structure and ground state.", "In our tests on crystals of molecules, so narrow a gap in r²SCAN+rVV10 was typically 25 to 40% narrower than HSE06's."]}, "run_times": {"this_property": ["r²SCAN single point, 2 runs (63 atoms): 25 s (18 k-points) and 54 s (60 k-points) on 16 vCPUs (Intel Xeon).", "r²SCAN single point with band energies, 3 runs (63 atoms, 18 k-points): from 20 s (bands at 66 k-points) to 79 s (bands at 96 k-points) on 16 vCPUs, summing to 2.1 min.", "r²SCAN+SOC single point with band energies (63 atoms, 18 k-points, with a search for the band edges over many further k-points): 25 s on 16 vCPUs (AMD EPYC).", "Together these used 61 vCPU-minutes."]}}